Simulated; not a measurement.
{"formula": "Tl2TeBr6", "space_group": "P4/mnc", "property": "a U for most anions' p and metals' d shells, and the gap", "method": {"name": "ACBN0, starting from the crystal as relaxed in r²SCAN+rVV10", "program": "Octopus 16.4; Quantum ESPRESSO 7.5", "run_in": "PBEsol+U by ACBN0", "as_run": ["Octopus calculated a U, less its J, for each shell below, from its own orbitals and occupations by ACBN0, self-consistently in PBEsol, without spin or spin–orbit coupling and with no atom moved."], "by_quantity": ["band gap: PBEsol with ACBN0's U's"], "in_general": "ACBN0 gives most anions' p shells and most metals' filled or filling d shells a U, from their Hartree–Fock energy, self-consistently in PBEsol without spin–orbit coupling. Its orbitals aren't orthogonalised, which can change gaps by 1 eV. A magnet starts from its ground state's order, and its orbitals' states aren't searched. On 67 crystals, four magnetic, our tests missed measured gaps by 0.5 eV on average, and by up to 2.4. Octopus calculates the U's and the bands, and Quantum ESPRESSO checks the gap with the same U's. Our own scripts read the gaps from them."}, "notes": ["Octopus calculated a U, less its J, for each shell below, from its own orbitals and occupations by ACBN0, self-consistently in PBEsol, without spin or spin–orbit coupling and with no atom moved.", "The band edges were sought on the k-mesh, and at the ground state's own edges and nearest valleys."], "structure": {"cell": {"a": 7.28, "c": 10.987}, "sites": [["Tl", "4d", 0, 0.5, 0.25], ["Te", "2a", 0, 0, 0], ["Br", "4e", 0, 0, 0.2476], ["Br", "8h", 0.2052, 0.3097, 0]], "relaxed_in": "r²SCAN+rVV10", "starting_structure": "a measured one from the Crystallography Open Database"}, "values": {"band_gap_by_ACBN0_in_eV": 2.53, "mean_U_of_the_most_electronegative_anion's_p_shell_by_ACBN0_in_eV": 4.8}, "notes_on_the_results": {"notes": ["Hubbard U: Tl 5d 13.84, Br1 4p 4.99, Br2 4p 4.75 and Te 5p 0.58 eV. No other shell gets one. A state counts towards a U by its share on that shell, so the U is smaller, often by half, where the shell's band mixes with another.", "Band gap: those U's give 2.53 eV (Quantum ESPRESSO, which checks it, gives 2.55 eV). It is indirect, and the least direct one is 2.73 eV. In plain PBEsol, on the same structure, the gap is 1.97 eV."]}, "run_times": {"this_calculation": ["Octopus, PBEsol ACBN0 self-consistent DFT+U ground state with a second run without U (18 atoms, 2×2×2 k-mesh, 44×44×66 real-space grid): 41 min on 16 vCPUs (Intel Xeon)."]}}